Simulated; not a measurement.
{"formula": "CuAgZnGa", "space_group": "P4mm", "property": "electric field gradients and quadrupole couplings", "method": {"name": "r²SCAN", "program": "dft", "known_error": "In our tests on 74 crystals, 83 quadrupole couplings of various elements lay typically 10% from the measured ones, and within 25% four times in five, though small ones can be far off."}, "notes": ["The gradients are for atoms at rest. Vzz is the tensor's principal value of largest size. A coupling is the size of eQVzz/h, for the isotope's tabulated quadrupole moment Q (Stone, IAEA, INDC(NDS)-0833, 2021)."], "caution": "Some of these results are doubtful; see the notes after them.", "values": {"sites": {"Cu": {"Vzz_1e21_V_per_m2": 1.08, "asymmetry": 0.0, "Vzz_axis": "along c", "isotope": "63Cu", "quadrupole_coupling_size_MHz": 5.74, "highest_NQR_line_MHz": 2.87}, "Ag": {"Vzz_1e21_V_per_m2": 2.59, "asymmetry": 0.0}, "Zn": {"Vzz_1e21_V_per_m2": 0.78, "asymmetry": 0.0, "isotope": "67Zn", "quadrupole_coupling_size_MHz": 2.3, "highest_NQR_line_MHz": 0.691}, "Ga": {"Vzz_1e21_V_per_m2": null}}}, "structure": {"cell": {"a": 2.808, "c": 7.37}, "sites": [["Cu", "1a", 0, 0, 0], ["Ag", "1a", 0, 0, 0.49], ["Zn", "1b", 0.5, 0.5, 0.2205], ["Ga", "1b", 0.5, 0.5, 0.7778]], "relaxed_in": "r²SCAN", "starting_structure": "a calculated one from the Alexandria database"}, "ground_state": {"method": "r²SCAN", "program": "dft", "energy_above_hull_meV_per_atom": 80, "magnetic_order": "none"}, "notes_on_the_results": {"notes": ["In 10²¹ V/m², Vzz comes out as +0.31 (asymmetry 0.00) at Ga. That isn't given as a value, since it changes much with the k-points.", "By Löwdin's projections, Cu's d orbitals hold 9.76 electrons, and dxy + dx²−y² − (dxz + dyz)/2 − dz² is +0.01, with z along the axis of Vzz. These counts move charge from anions to cations, so they compare only between sites with like neighbours, and to about 0.03 electron. A positive imbalance makes Vzz more positive, but uneven p orbitals, which aren't counted, often outweigh it.", "At Ag and Zn, a coarser mesh of k-points may change the gradient by up to a quarter, or by 0.04 × 10²¹ V/m² where it is small."]}, "run_times": {"this_property": ["r²SCAN single point with electric field gradients (4 atoms, 17,248 k-points): 29 s on 16 vCPUs (AMD EPYC).", "r²SCAN single point with electric field gradients (4 atoms, 6,776 k-points): 80 s on 4 vCPUs (Intel Xeon).", "r²SCAN single point (4 atoms, 3,468 k-points): 24 s on 4 vCPUs (AMD EPYC).", "Together these used 15 vCPU-minutes."]}}